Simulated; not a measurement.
{"formula": "Pd2Se3S", "space_group": "C2/m", "property": "orbital make-up of the electronic states", "method": {"name": "r²SCAN+rVV10, with Löwdin's projections of the states", "program": "our DFT code", "known_error": "In our tests on 61 crystals, our DFT code and VASP agreed within 0.05 eV on a centre and 1 point on a share nine times in ten, but another choice of orbitals often changes a share by 10 to 60% of itself, and typically moves a centre by 0.1 eV, or by 0.3 for an early metal's d and 0.7 for a metal's p."}, "notes": ["Our DFT code projects the states on free atoms' orbitals, made orthogonal by Löwdin's method, and our own script averages over energy, so counts and shares are approximate.", "A shell's centre is the mean energy of the middle 80% of its filled states, over all its element's atoms, and its marks are the means around their 10% and 90% points. Its count includes its share of the bonds, so a formally empty shell has one too.", "Energies are from the Fermi level, and states are counted down to −12 eV, or −17 for Se 4p and S 3p. A shell may have gaps between its marks, so its centre is a mean and needn't be a level. Weight in a distant band can pull a mark far out, and the centre too.", "Densities of states are of both spins, and are converged to about 5%, except beside narrow peaks and in dips. Those at the Fermi level are averaged over about 0.1 eV, so beside a steep edge they take in its tail.", "The rest of the states lies in shells that aren't named, such as most elements' outer s, or in no orbital, as between the atoms. Most metals' empty p shells aren't projected on, so their neighbours' counts and shares take in part of that weight.", "These states are calculated without spin–orbit coupling, which would split Se 4p."], "structure": {"cell": {"a": 11.681, "b": 3.704, "c": 11.647, "beta": 113.35}, "sites": [["Pd", "4i", 0.1215, 0, 0.3717], ["Pd", "4i", 0.3753, 0, 0.127], ["Se", "4i", 0.1123, 0, 0.723], ["Se", "4i", 0.1413, 0, 0.0249], ["Se", "4i", 0.3568, 0, 0.4754], ["S", "4i", 0.3996, 0, 0.771]], "relaxed_in": "r²SCAN+rVV10", "starting_structure": "a calculated one from the Alexandria database"}, "values": {"filled_shells": {"Pd 4d": {"electrons_per_atom": 8.7, "centre_eV": -4.1, "lower_mark_eV": -5.9, "upper_mark_eV": -2.2}, "Se 4p": {"electrons_per_atom": 4.2, "centre_eV": -3.63, "lower_mark_eV": -6.2, "upper_mark_eV": -1.1}, "S 3p": {"electrons_per_atom": 4.4, "centre_eV": -3.62, "lower_mark_eV": -6.1, "upper_mark_eV": -1.1}}, "states_at_the_fermi_level_per_eV_per_atom": 0.38, "mean_states_per_eV_per_atom_in_ranges_from_the_fermi_level": {"−1.5 to 0 eV": 0.42, "−0.3 to 0 eV": 0.28, "0 to 0.3 eV": 0.42, "0 to 1.5 eV": 0.58}, "shares_at_the_fermi_level_percent": {"Se 4p": 48, "Pd 4d": 28, "S 3p": 17, "the rest": 7}, "states_at_the_fermi_level_per_eV_per_atom_of_its_element": {"Pd 4d": 0.31, "Se 4p": 0.37, "S 3p": 0.38}}, "ground_state": {"method": "r²SCAN+rVV10", "program": "our DFT code", "energy_above_hull_meV_per_atom": 29, "magnetic_order": "none"}, "notes_on_the_results": {"notes": ["Within 1.5 eV of the Fermi level the density of states, per eV and atom and averaged over about 0.1 eV, is highest (0.82) at the upper end of that range. Within 1.5 eV of the Fermi level it is lowest (0.21) at −0.45 eV."]}, "run_times": {"this_property": ["Our DFT code, r²SCAN+rVV10 single point with density of states (12 atoms, 10×10×10 k-mesh, 19×19×19 k-mesh for the density of states): 6.8 min on 16 vCPUs (Intel Xeon)."]}}